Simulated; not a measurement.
{"formula": "MoSe2", "space_group": "R3m", "property": "barrier to an atom's migration", "of": {"atom": "Se", "mechanism": "interstitial", "path": "the easiest"}, "method": {"name": "r²SCAN+rVV10 in a supercell, on paths from nudged elastic bands in the learned potential PET-MAD", "program": "The DFT code, with UPET 0.3.1 and ASE 3.30 for the paths", "known_error": "For insulators' own interstitials we have compared only four barriers with measurements, and plain r²SCAN was 0.2 to 0.4 eV too low for F in three fluorites, and 0.06 for Ag in AgBr."}, "notes": ["The barrier is the least energy, above the lowest form of one isolated interstitial, at which the hops that were found join into an endless path. The energy to make the interstitial, its binding to other defects, and zero-point motion are left out.", "The supercell has 48 atoms and repeats every 10.1 Å, with the crystal's lattice held. The supercell is neutral, but its interstitial may pass charge to the crystal's bands, and a real one may be charged.", "The potential's own values, the hops' lengths and the size corrections come from structures that the learned potential PET-MAD relaxed and DFT didn't. The potential was trained on r²SCAN.", "An element's sites are numbered in the order in which the structure lists them.", "Fixed settings of DFT's correction of a hop: it takes up to 10 quasi-Newton steps, which start from the potential's force constants and move no atom over 0.2 Å. They end once the next is predicted to change the energy by under 0.02 eV, or 0.06 after the last that is allowed, and that change is added. A saddle whose first forces reach 0.15 eV/Å (rms) is also tested by a step off it, if any step is left."], "caution": "Some of these results are doubtful; see the notes after them.", "structure": {"cell": {"a": 3.308, "c": 19.602}, "sites": [["Mo", "3a", 0, 0, 0], ["Se", "3a", 0, 0, 0.2489], ["Se", "3a", 0, 0, 0.4178]], "relaxed_in": "r²SCAN+rVV10", "starting_structure": "a calculated one from the Open Quantum Materials Database"}, "values": {"barrier_eV": 0.29, "path_crosses_the_crystal": "in the ab plane", "hops_calculated_in_DFT": [{"between": "form A and form A", "length_Å": 1.12, "direction": "along a", "saddle_above_the_lowest_form_eV": 0.28}, {"between": "form A and form A", "length_Å": 2.18, "direction": "along a", "saddle_above_the_lowest_form_eV": 0.29}], "neighbours_of_the_moving_atom": {"at_the_limiting_saddle": "1 Se at 2.15 Å", "nearest_other_atom_there": "Se at 2.72 Å", "nearest_Se_there_had_they_not_moved": "1.51 Å"}, "size_correction_in_the_barrier_eV": -0.03, "by_the_learned_potential_alone": {"barrier_eV": 0.23, "energies_along_the_limiting_hop_without_size_correction_eV": [0.0, 0.04, 0.12, 0.22, 0.26, 0.22, 0.14, 0.04, 0.01], "limiting_hop_bows_by_Å": 0.5}}, "ground_state": {"method": "r²SCAN+rVV10", "program": "dft", "energy_above_hull_meV_per_atom": 0, "magnetic_order": "none"}, "notes_on_the_results": {"notes": ["As the potential relaxes it, without DFT, the interstitial can rest in several forms. Form A is at (0.22, 0.44, 0.16), with 2 Se at 2.22 to 2.45 Å. Form B, which is 0.54 eV higher, is at (0.67, 0.33, 0.17), with 4 Mo at 3.46 to 3.85 Å and 6 Se at 2.60 to 2.65 Å. Form C, which is 0.61 eV higher, is at (0.48, 0.24, 0.20), with 1 Mo at 2.60 Å and 1 Se at 2.25 Å. Form D, which is 0.61 eV higher, is a pair of Se atoms 2.25 Å apart, in place of one on a site of Se1.", "Each energy has its own size correction, for the strain between the defect and its periodic copies, which the potential finds in a cell of 192 atoms. That is rough here, since a separate search in PET-OMat has a correction for the limiting hop that would make the barrier 0.08 eV higher.", "The interstitial and the saddle were both started with a spin, and ended with none.", "On the potential's interstitial and saddle, r²SCAN+rVV10 found forces of 0.18 eV/Å (rms). Relaxing them in r²SCAN+rVV10 moved atoms by up to 0.26 Å. That took 2 steps for the interstitial and 1 step for the saddle.", "No barrier is given for all three directions, since DFT moves the atoms at the two ends of one hop by over a third of its length in all, so one end may have slid into the other.", "For such a defect a potential can be much farther from DFT than for a simple ion in a salt. To the potential this lattice is squeezed, with a mean pressure of 1.7 GPa, which can shift its own values.", "In the supercell the potential has 0.26 eV for the saddle that limits its own easiest path, and on the same structures, with no atom moved, a second potential, PET-OMat, has 0.26 eV.", "The search follows a limited number of forms and hops, and can miss a lower path. Of 41 candidate hops, 14 were followed to a saddle, and 7 of those proved to be several hops in a row. The limiting hop was first met as one leg of a longer hop's band.", "Fixed settings of the search for hops, unless a run says otherwise: BFGS relaxes the defect's forms to 0.015 eV/Å or for 150 steps, whichever comes first. A band starts with 5 to 9 images between its ends, and has springs of 1 eV/Å² and the improved tangent. FIRE moves it to 0.3 eV/Å or for 25 steps, and then, with its top image climbing and looser limits for the others, to 0.04 eV/Å or for 80 steps. A band that passes a resting place is split there. A top image that hasn't settled is then moved on its own, by BFGS. A hop is given up if its ends relax to other places, if over 0.12 eV/Å is left on its top image, or if an atom jumps over 2.2 Å between images. In a larger cell BFGS relaxes each form and saddle to 0.01 eV/Å or for 110 steps, with a saddle kept from moving along its band. Any band still running 120 minutes into the search is stopped, and so is any relaxation at 180 minutes. The finished bands in which one atom moves are also cut into legs, at each image that is lower than both its neighbours, and those whose images are up to about 2 Å apart are joined again by the crystal's symmetry. If they seem to cross the crystal over 0.05 eV lower than the whole hops do, the interstitial is dragged along each such leg, in steps of up to about 0.3 Å, with the atoms round it relaxed, and that starts a band of its own, with 5 to 11 images between its ends. Where that band joins two of the forms, it counts as a further hop, and DFT calculates every hop of a path that has one.", "The remaining notes are on the crystal's structure and ground state.", "At its size, the gap in r²SCAN+rVV10 is typically 20 to 40% too narrow, by our tests, and can be under half the real one."]}, "run_times": {"this_property": ["The learned potential PET-MAD, relaxations and nudged elastic bands for an interstitial's hops (49 atoms, at least 13 paths, minima and saddles relaxed again with 193 atoms): 14 min on 16 vCPUs (AMD EPYC).", "The learned potential PET-MAD, dragging the interstitial along a leg of an earlier band, and that leg's own nudged elastic band (49 atoms): 55 s on 4 vCPUs (Intel Xeon).", "The learned potential PET-MAD, relaxations of a leg's saddle and the lowest form, in the supercell and the larger cell, then single points of the smaller cell in PET-OMat (49 atoms): 58 s on 4 vCPUs (AMD EPYC).", "The learned potential PET-MAD, finite-difference Hessian to precondition DFT's steps, 3 runs (49 atoms): 34 to 46 s each on 4 vCPUs, summing to 1.9 min.", "r²SCAN+rVV10 single point, 9 runs (49 atoms, 1 k-point, spin-polarised): 41 s to 2.1 min each on 4 vCPUs (Intel Xeon), summing to 9.4 min.", "Together these used 4.5 vCPU-hours."]}}